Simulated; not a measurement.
{"formula": "Pb2SnGeS5", "space_group": "Cmc2_1", "property": "plasma frequency and Fermi velocity", "method": {"name": "r²SCAN+rVV10", "program": "The DFT code and BoltzTraP2 26.3.1", "known_error": "In our tests on 28 metals, its plasma frequencies missed the measured ones by 13% in the median and were mostly too high, most of all in the magnets Fe and FeSn, at 1.7 and 2.6 times the measured."}, "notes": ["BoltzTraP2 interpolated the bands from 234 irreducible k-points. The sums over the Fermi surface are at 300 K, without spin–orbit coupling. The plasma frequency is Drude's, unscreened. All electrons are taken to have one mean free path λ, which isn't calculated. Correlations that make electrons heavier are left out."], "caution": "Some of these results are doubtful; see the notes after them.", "structure": {"cell": {"a": 3.879, "b": 18.011, "c": 12.559}, "sites": [["Pb", "4a", 0, 0.1322, 0], ["Pb", "4a", 0, 0.128, 0.3374], ["Sn", "4a", 0, 0.1942, 0.7076], ["Ge", "4a", 0, 0.4588, 0.0561], ["S", "4a", 0, 0.0069, 0.6507], ["S", "4a", 0, 0.2825, 0.3534], ["S", "4a", 0, 0.3348, 0.6704], ["S", "4a", 0, 0.3397, 0.0186], ["S", "4a", 0, 0.4769, 0.4094]], "relaxed_in": "r²SCAN+rVV10", "starting_structure": "a calculated one from the Alexandria database"}, "values": {"plasma_frequency_eV": 0.44, "rms_fermi_velocity_1e5_m_per_s": 2.21, "resistivity_times_mean_free_path_1e-16_ohm_m2": 662, "lowest_plasma_frequency_eV": 0.34, "highest_plasma_frequency_eV": 0.53, "resistivity_times_mean_free_path_along_best_axis_1e-16_ohm_m2": 477, "resistivity_times_mean_free_path_along_worst_axis_1e-16_ohm_m2": null}, "ground_state": {"method": "r²SCAN+rVV10", "program": "dft", "energy_above_hull_meV_per_atom": 49, "magnetic_order": "none"}, "notes_on_the_results": {"notes": ["The plasma frequency is 0.53 eV along a, 0.41 along c and 0.34 along b, with a root mean square of 0.44. On their own k-mesh, these sums have 0.036 states per eV and atom at the Fermi level.", "The resistivity times λ is 477 × 10⁻¹⁶ Ω m² along a, 651 along c and 1100 along b, with a harmonic mean of 662. A product of over 999 isn't given as a value, since it is only rough, and the k-mesh's noise can make it far too low.", "In this method it has few carriers, whose number rests on a slight overlap of the bands, so these figures are only rough.", "The remaining notes are on the crystal's structure and ground state.", "The ground state's bands, in r²SCAN+rVV10, touch or overlap only slightly, and that functional can close a real gap."]}, "run_times": {"this_property": ["r²SCAN+rVV10 single point with band energies, 5 runs (18 atoms, 120 k-points): from 20 s (bands at 48 k-points) to 79 s (bands at 320 k-points) on 16 vCPUs (Intel Xeon), summing to 4.4 min.", "BoltzTraP2, band interpolation and Boltzmann transport, 3 runs (18 atoms, 4 bands): from 2 s (48 irreducible k-points) to 3 s (234 irreducible k-points) on 4 vCPUs (AMD EPYC), summing to 7 s.", "Together these used 71 vCPU-minutes."]}}